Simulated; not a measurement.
{"formula": "Li2AgUSe4", "space_group": "P2/m", "property": "Bader charges", "method": {"name": "r²SCAN, with Bader's analysis of the density", "program": "our DFT code", "known_error": "In our tests on over 100 crystals, our DFT code's and VASP's mean charges of an element differed by 0.01 e in the median, and by about 0.3 e at most, in perchlorates, where our DFT code's match a calculation with all the electrons."}, "notes": ["A Bader charge is not an oxidation state: in a salt it's usually smaller, and in an alloy it also counts how the atoms share the space.", "Our own script averages the atoms' charges, and gives any maximum of the density on a bond between two like atoms of a non-metal or metalloid to those atoms.", "Electrons between the atoms, as in an electride, count as an atom's unless the density has a maximum there.", "The values leave out spin–orbit coupling.", "The remaining notes are on the crystal's structure and ground state.", "A partly filled 5f shell has several states in r²SCAN, and a calculation can end in one that is up to 0.1 eV per atom above the lowest, with another gap and another ranking of the magnetic orders.", "The ground state's moments on uranium are the spins alone, without the orbital moments that spin–orbit coupling brings. The real moments on uranium, and their order, may be quite different, or they may vanish.", "r²SCAN puts the filled 5f levels of uranium too high and the empty ones too low, which can close a gap.", "r²SCAN can give a metal moments that are too large, or that the real one lacks, and can choose the wrong order."], "caution": "The crystal's structure or ground state is in some doubt; see the notes after the results.", "structure": {"cell": {"a": 6.576, "b": 4.106, "c": 6.86, "beta": 107.55}, "sites": [["Li", "1a", 0, 0, 0], ["Li", "1e", 0.5, 0.5, 0], ["Ag", "1f", 0, 0.5, 0.5], ["U", "1g", 0.5, 0, 0.5], ["Se", "2m", 0.2586, 0, 0.7581], ["Se", "2n", 0.2531, 0.5, 0.2519]], "relaxed_in": "r²SCAN", "starting_structure": "a calculated one from the Alexandria database"}, "values": {"mean_charges_e": {"Li": 0.9, "Ag": 0.42, "U": 1.99, "Se": -1.05}, "mean_basin_volumes_Å3": {"Li": 4.0, "Ag": 18.9, "U": 19.9, "Se": 32.5}}, "ground_state": {"method": "r²SCAN", "program": "our DFT code", "energy_above_hull_meV_per_atom": 35, "magnetic_order": "antiferromagnetic", "kind_of_order_is_decided_in_this_method": false}, "notes_on_the_results": {"notes": ["The remaining notes are on the crystal's structure and ground state.", "The magnetic order is undecided, since the lowest states are too close to rank with confidence."]}, "run_times": {"this_property": ["Our DFT code, r²SCAN single point with Bader charges (16 atoms, 240 k-points, spin-polarised): 79 s on 16 vCPUs (Intel Xeon)."]}}